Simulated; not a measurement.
{"formula": "Ca2Ni4ZnSn3", "space_group": "P-4m2", "property": "optical response and colour of a metal", "method": {"name": "r²SCAN", "program": "dft", "known_error": "In our tests on 21 metals, its reflectance near 633 nm missed the measured one by 4 percentage points in the median, but by 19 to 28 in copper, TiN and AuAl₂, and in an earlier test by 38 in VN."}, "notes": ["The spectrum is that of independent particles, without local fields or spin–orbit coupling. The free electrons' damping isn't calculated, but taken as 0.1 eV. The transitions between bands are smeared by 0.1 eV, and their lifetimes, which would smooth peaks and dips, are left out.", "A reflectance is a flat surface's at normal incidence, and the colour is that of its mirror reflection in daylight. They and ε are means over polarisations. The film is free-standing and has that mean ε, and the sunlight is AM1.5G. The sphere is far smaller than the wavelength, and a value for a range is a mean over photon energy.", "The lowest plasmon is taken as the first energy at which ε₁ rises through zero with an ε₂ under 2, or under 5 if that zero is sharp. The strongest peak of energy loss can lie far higher. Over 8 eV ε₁ often grazes zero, so the plasmon can be many eV wide, and another zero could have counted. Its energy hasn't been tested against measurement."], "values": {"unscreened_plasma_energy_of_free_electrons_eV": 4.5, "least_unscreened_plasma_energy_over_polarisations_eV": 3.75, "polarisation_of_plasmon_and_onset": "across c", "lowest_plasmon_eV": 12.93, "interband_onset_eV": null, "reflectance_percent": {"450 nm": 46, "550 nm": 56, "633 nm": 59, "650 nm": 60}, "permittivity_at_633_nm": {"ε1": -6.0, "ε2": 11}, "interband_ε2": {"0.5 eV": 76, "0.75 eV": 39, "1 eV": 26, "1.25 eV": 17, "1.5 eV": 16, "2 eV": 11, "3 eV": 7.4, "5 eV": 5.8}, "plasmonic_quality_−ε1/ε2_at_633_nm": 0.53, "colour_CIELAB": {"L*": 79, "a*": -1, "b*": 8, "C*": 8}, "sunlight_absorbed_by_an_opaque_piece_percent": 37, "daylight_through_a_10_nm_film_percent": 36, "width_of_hyperbolic_range_eV": 0.0, "absorption_of_a_small_sphere_in_water_um2_per_um3": {"400 to 700 nm": 28, "700 to 1350 nm": 6.2}, "mean_interband_ε2_from_800_to_2500_nm": 30}, "structure": {"cell": {"a": 4.355, "c": 9.966}, "sites": [["Ca", "2g", 0, 0.5, 0.2471], ["Ni", "1a", 0, 0, 0], ["Ni", "1b", 0.5, 0.5, 0], ["Ni", "2g", 0, 0.5, 0.621], ["Zn", "1c", 0.5, 0.5, 0.5], ["Sn", "1d", 0, 0, 0.5], ["Sn", "2g", 0, 0.5, 0.8716]], "relaxed_in": "r²SCAN", "starting_structure": "a calculated one from the Alexandria database"}, "ground_state": {"method": "r²SCAN", "program": "dft", "energy_above_hull_meV_per_atom": 56, "magnetic_order": "none"}, "notes_on_the_results": {"notes": ["The free electrons' plasma energy is 4.50 eV (4.8 across c and 3.7 along c). The plasmon is given for light polarised across c, where the crystal conducts best. That polarisation's ε₁ first rises through zero at 3.69 eV, but with an ε₂ of 6.5 that is too damped to count as a plasmon. The lowest zero that is sharp, or has little loss, is the plasmon at 12.93 eV.", "For light polarised across c, the ε₂ of the transitions between bands is already over 1 at 0.3 eV, the lowest energy that is looked at, so no onset is given. A clear window, in which it stays under 1 just above the plasmon, is looked for only where the plasmon lies under 5 eV.", "At 633 nm, by axis, ε is −4.2 + 12i across c and −9.5 + 9.2i along c. Depending on the polarisation, it reflects 54% across c and 68% along c, a contrast of 14 points.", "The absorption of a small sphere of it in water has no strong, clear peak between 0.5 and 5 eV, but rises to 70 μm² per μm³ by 5 eV. The sphere's plasmon needs ε₁ near −3.5 and a small ε₂.", "From 5.53 eV to 6.06 eV, ε₁ is negative for one polarisation and positive for another, and that is the widest of several such stretches. But to count as hyperbolic it has to be larger in size than ε₂ in both, and no such range is 0.05 eV wide. Within that stretch it comes nearest at 5.69 eV, where ε is −0.77 + 5.6i across c and 0.65 + 4.7i along c."]}, "run_times": {"this_property": ["r²SCAN single point with independent-particle optics (10 atoms, 294 k-points, 147-point k-mesh for the optics, 163 bands, k·p interpolation between the k-points): 1.8 min on 4 vCPUs (AMD EPYC)."]}}